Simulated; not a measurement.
{"formula": "ZnMoO4", "space_group": "P-1", "property": "relaxed structure and ground state", "method": {"name": "PBE+U (U = 4.38 eV on Mo)", "program": "dft", "in_general": "The crystal is relaxed with density functional theory in a plane-wave PAW code, using PBE+U, with spin. That is PBE, a GGA functional, with Dudarev's U of 2.4 eV on V, 2.8 eV on Cr, 3.9 eV on Mn, 3.5 eV on Fe, 3.32 eV on Co, 6.2 eV on Ni, 4.38 eV on Mo and 6.2 eV on W. DFT starts from a learned potential's guess (PET-MAD or PET-OMat) where that lies near the starting structure, and from the starting structure too where the guess goes far. A few collinear magnetic orders are tried wherever a moment survives, and the relaxation keeps the starting symmetry unless such an order, or an order of the orbitals, lowers it. All this is at 0 K, for perfectly ordered crystals, without zero-point energy, spin–orbit coupling or long-range dispersion forces. Each U acts on the metal's d orbitals, made orthogonal to its neighbours' orbitals. The values are those that Wang et al. use (2021, Sci. Rep. 11, 15496), but we refitted V's, Cr's and Fe's to measured enthalpies, since theirs act on other orbitals and are too strong on these. With a U the d electrons can settle in several states, so the DFT code searches for the lowest within the cell. Where its orbitals have less symmetry than the crystal, the atoms are free to follow.", "caveats": ["The reference energies of O₂, F₂, Cl₂ and each metal with a U, and most values of U, were fitted to measured formation enthalpies, which may have included this crystal's."]}, "structure": {"cell": {"a": 7.071, "b": 8.5, "c": 10.017, "alpha": 99.06, "beta": 106.33, "gamma": 102.16}, "sites": [["Zn", "2i", 0.0322, 0.1228, 0.2837], ["Zn", "2i", 0.25, 0.6908, 0.9106], ["Zn", "2i", 0.4636, 0.2796, 0.5271], ["Mo", "2i", 0.0162, 0.2791, 0.6275], ["Mo", "2i", 0.3008, 0.4049, 0.1577], ["Mo", "2i", 0.4995, 0.0245, 0.2431], ["O", "2i", 0.0233, 0.1143, 0.7171], ["O", "2i", 0.0541, 0.2716, 0.146], ["O", "2i", 0.1395, 0.256, 0.4907], ["O", "2i", 0.1373, 0.4696, 0.7515], ["O", "2i", 0.2411, 0.7303, 0.4587], ["O", "2i", 0.25, 0.556, 0.0632], ["O", "2i", 0.2636, 0.8574, 0.769], ["O", "2i", 0.341, 0.9061, 0.0756], ["O", "2i", 0.3582, 0.1504, 0.321], ["O", "2i", 0.447, 0.2945, 0.0833], ["O", "2i", 0.4437, 0.5038, 0.34], ["O", "2i", 0.4389, 0.1116, 0.6483]], "relaxed_in": "PBE+U (U = 4.38 eV on Mo)", "starting_structure": "a measured one from the Crystallography Open Database", "before_relaxation": {"space_group": "P-1", "cell": {"a": 6.965, "b": 8.373, "c": 9.625, "alpha": 96.3, "beta": 106.72, "gamma": 103.28}, "sites": [["Zn", "2i", 0.0323, 0.113, 0.2862], ["Zn", "2i", 0.2508, 0.6946, 0.9094], ["Zn", "2i", 0.4647, 0.3057, 0.5114], ["Mo", "2i", 0.0208, 0.2957, 0.6251], ["Mo", "2i", 0.3001, 0.3964, 0.1591], ["Mo", "2i", 0.4952, 0.0115, 0.2441], ["O", "2i", 0.0212, 0.1272, 0.7172], ["O", "2i", 0.0493, 0.2668, 0.1416], ["O", "2i", 0.1441, 0.2685, 0.4857], ["O", "2i", 0.1484, 0.4838, 0.7513], ["O", "2i", 0.2336, 0.6991, 0.4607], ["O", "2i", 0.2532, 0.5624, 0.0738], ["O", "2i", 0.2637, 0.867, 0.7635], ["O", "2i", 0.3414, 0.906, 0.0712], ["O", "2i", 0.3506, 0.1395, 0.317], ["O", "2i", 0.4404, 0.29, 0.0732], ["O", "2i", 0.442, 0.479, 0.3491], ["O", "2i", 0.4504, 0.13, 0.6447]]}}, "values": {"volume_Å3_per_atom": 15.27, "density_g_per_cm3": 4.08, "formation_energy_eV_per_atom": -1.905, "band_gap_eV": 3.6, "least_direct_gap_eV": 3.64, "magnetic_order": "none"}, "measured": ["Measured at an unlisted temperature: a = 6.965 Å, b = 8.373 Å, c = 9.625 Å, α = 96.30°, β = 106.72° and γ = 103.28° (Abrahams, Journal of Chemical Physics 46, 2052, 1967; COD 1528282). The relaxed volume is 7.0% larger. In the measured cell, the relaxed fractional coordinates put every atom within 0.28 Å of its measured place."], "notes_on_the_results": {"notes": ["Relaxed ZnMoO₄: space group P-1, 36 atoms in the primitive cell, 15.27 Å³ per atom, 4.08 g/cm³", "Neighbours: Zn1 and Zn3 have 5 O at 1.95 to 2.18 Å. Zn2 has 6 O at 2.05 to 2.17 Å [ZnO₆ octahedron, angles 77 to 103°]. Mo1, Mo2 and Mo3 have 4 O at 1.74 to 1.84 Å [MoO₄ tetrahedron, angles 107 to 114°]. O1, O4, O5, O6, O8, O10, O11 and O12 have 1 Mo at 1.74 to 1.78 Å and 1 Zn at 1.95 to 2.11 Å (Mo–O–Zn 141 to 172°). O2, O3, O7 and O9 have 1 Mo at 1.81 to 1.84 Å and 2 Zn at 2.02 to 2.18 Å. The shortest Zn–Zn distance is 3.18 Å, Zn–Mo 3.37 Å and Mo–Mo 3.91 Å.", "Formation energy: −1.905 eV per atom, from hcp Zn (space group P6_3/mmc), Mo's fitted energy and O₂'s fitted energy.", "Magnetism: no moments survive from a start with parallel spins.", "Occupations of the d shells' natural orbitals, out of 1 for each spin, with U = 4.38 eV on Mo: Mo1, 0.42, 0.41, 0.39, 0.38 × 2 in both spins; Mo2, 0.41 × 2, 0.40, 0.38 × 2 in both spins; Mo3, 0.42, 0.40 × 2, 0.39, 0.38 in both spins.", "Band gap (PBE+U): 3.60 eV, indirect, from a point near k = (−0.33, 0.47, 0.25) to the zone-boundary point k = (0, 0.5, 0). The least direct gap is 3.64 eV, at a point near k = (−0.12, 0.5, 0.02). Here k is in the reciprocal axes of the conventional cell."]}, "run_times": {"this_calculation": ["The learned potential PET-MAD, first guess at the structure, which DFT may not use (36 atoms): 12 s on 4 vCPUs (AMD EPYC).", "PBE+U single point, 2 runs (36 atoms): 13 s (24 k-points, spin-polarised) and 15 s (84 k-points) on 16 vCPUs (AMD EPYC).", "PBE+U relaxation (36 atoms, 24 k-points, 9 steps): 18 s on 16 vCPUs (AMD EPYC).", "PBE+U single point with band energies, 3 runs (36 atoms, 84 k-points): from 51 s (bands at 93 k-points) to 55 s (bands at 30 k-points) on 16 vCPUs, summing to 2.7 min.", "Together these used 56 vCPU-minutes."]}}